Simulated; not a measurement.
{"formula": "CsKSnO3", "space_group": "Cmcm", "property": "Bader charges", "method": {"name": "r²SCAN, with Bader's analysis of the density", "program": "our DFT code", "known_error": "In our tests on over 100 crystals, our DFT code's and VASP's mean charges of an element differed by 0.01 e in the median, and by about 0.3 e at most, in perchlorates, where our DFT code's match a calculation with all the electrons."}, "notes": ["A Bader charge is not an oxidation state: in a salt it's usually smaller, and in an alloy it also counts how the atoms share the space.", "Our own script averages the atoms' charges, and gives any maximum of the density on a bond between two like atoms of a non-metal or metalloid to those atoms.", "The values leave out spin–orbit coupling.", "The remaining notes are on the crystal's structure and ground state.", "The gap in r²SCAN is typically 20 to 30% too narrow, by our tests."], "structure": {"cell": {"a": 6.476, "b": 12.47, "c": 5.894}, "sites": [["Cs", "4c", 0, 0.2408, 0.25], ["K", "4c", 0, 0.9137, 0.25], ["Sn", "4c", 0, 0.5498, 0.25], ["O", "4c", 0, 0.7056, 0.25], ["O", "8e", 0.2961, 0, 0]], "relaxed_in": "r²SCAN", "starting_structure": "a calculated one, made by putting other elements into a structure from the Materials Project or the Crystallography Open Database and relaxing it with the learned potential PET-OMat"}, "values": {"mean_charges_e": {"Cs": 0.84, "K": 0.84, "Sn": 2.38, "O": -1.35}, "mean_basin_volumes_Å3": {"Cs": 35.6, "K": 18.6, "Sn": 12.2, "O": 17.5}}, "ground_state": {"method": "r²SCAN", "program": "our DFT code", "energy_above_hull_meV_per_atom": 7, "magnetic_order": "none"}, "notes_on_the_results": {"notes": ["The remaining notes are on the crystal's structure and ground state.", "The crystal lies 7 meV per atom above another structure of this formula, one from Alexandria in space group C2/c."]}, "run_times": {"this_property": ["Our DFT code, r²SCAN single point with Bader charges (12 atoms, 200 k-points): 33 s on 4 vCPUs (Intel Xeon)."]}}